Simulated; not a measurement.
{"formula": "K2LiAgTe2", "space_group": "Ibam", "property": "spin–orbit splittings at the band edges", "method": {"name": "r²SCAN with spin–orbit coupling", "program": "dft", "known_error": "In our tests on 11 semiconductors with no atom heavier than tellurium, r²SCAN's split-off energies were typically 5% under the measured ones (in Carrier and Wei, arXiv:cond-mat/0403409), while its gaps are usually too narrow, and its spin splittings have had only one test against measurement (Sakano et al., arXiv:1205.3005)."}, "notes": ["The bands, and so the gap, were made self-consistent with spin–orbit coupling, with no atom moved.", "The crystal has an inversion, which with time reversal keeps every level twofold, so no band's spins are split.", "The remaining notes are on the crystal's structure and ground state.", "r²SCAN+rVV10 puts Cu's and Ag's filled d levels too high, so such a compound's gap is typically 0.6 to 1.1 eV too narrow, and can close.", "With spin–orbit coupling a gap in r²SCAN+rVV10 is usually too narrow, so it needn't be nearer the real one than the gap without."], "values": {"r²SCAN_gap_without_the_coupling_eV": 2.11, "r²SCAN_gap_with_the_coupling_eV": 1.93, "valence_top_at": "Γ", "conduction_bottom_at": "Γ", "valence_split_off_energy_eV": 0.63, "valence_spin_splitting_meV": 0, "valence_spin_splitting_coefficient_α_eV_Å": 0, "conduction_spin_splitting_meV": 0, "conduction_spin_splitting_coefficient_α_eV_Å": 0}, "structure": {"cell": {"a": 6.752, "b": 15.564, "c": 6.748}, "sites": [["K", "8j", 0.2393, 0.3328, 0], ["Li", "4a", 0, 0, 0.25], ["Ag", "4b", 0.5, 0, 0.25], ["Te", "8j", 0.2412, 0.1039, 0]], "relaxed_in": "r²SCAN+rVV10", "starting_structure": "a calculated one from the Alexandria database"}, "ground_state": {"method": "r²SCAN+rVV10", "program": "dft", "energy_above_hull_meV_per_atom": 6, "magnetic_order": "none"}, "notes_on_the_results": {"notes": ["Without the coupling, the valence edge at Γ has three levels within 278 meV. With it, the second pair of levels there lies 165 meV lower than the first, and the third 745 meV lower. That fits one threefold level which the crystal field has split, with a split-off energy of 629 meV, though the levels' orbitals weren't examined.", "Without the coupling, the conduction edge isn't a threefold level that lies clear of the other bands, so it gets no split-off energy."]}, "run_times": {"this_property": ["r²SCAN single point, 2 runs (12 atoms): 17 s (32 k-points) and 19 s (120 k-points) on 4 vCPUs (Intel Xeon).", "r²SCAN single point with band energies (12 atoms, 32 k-points, bands at 65 k-points): 9 s on 16 vCPUs (AMD EPYC).", "r²SCAN single point with band energies (12 atoms, 32 k-points, bands at 19 k-points): 12 s on 4 vCPUs (AMD EPYC).", "r²SCAN+SOC single point with band energies (12 atoms, 32 k-points, with a search for the band edges over many further k-points): 10 s on 16 vCPUs (AMD EPYC).", "Together these used 8.3 vCPU-minutes."]}}